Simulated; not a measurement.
{"step": "(CH3)2NNH2* → CH3N(CH2)NH2* + H*", "covered_by": "Me-amd*, 5 in the cell, or 3.1 a nm²", "abbreviations": {"Me-amd": "N,N'-dimethylacetamidinate, C4H9N2"}, "face": "Ru(0001)", "about": "Part of a network of reactions for the thermal atomic layer deposition of Ru on itself. The slab was cut from the crystal at rev-vdW-DF2's lattice (a = 2.711, c = 4.276 Å), and is 6.4 Å thick, with its lowest 50% of atoms held. In rev-vdW-DF2's tests of this slab with Cl, CO and an adatom, a finer k-mesh than the energies' moved an energy of adsorption by up to 0.01 eV (0.5%), a wider cell (where the site was the same) by 0.01 eV (0.6%), and more held layers by 0.07 eV (3.3%), where the percentages are of those energies' mean size.", "method": "Plane-wave PAW DFT in our DFT code. rev-vdW-DF2 made the structures and vibrations, from starts that learned potentials proposed, and r²SCAN+rVV10, optB88-vdW and RPBE are single points on those structures. optB88-vdW is close kin to rev-vdW-DF2, so their agreement shows little. RPBE has no dispersion, so it binds large fragments too weakly, to the slab and to each other. A star marks what is adsorbed. Energies are electronic, with no zero-point energy unless they say so. PET-MAD ran with D3 dispersion. The slab is Ru100, with its lowest 50 atoms held, in a cell of 1.59 nm² by 25 Å, with a dipole correction. Its k-mesh is 2×2 shifted for structures and 3×3 shifted for energies, which are extrapolated from a Gaussian smearing of 0.2 eV. Each energy had a search for lower electronic states. rev-vdW-DF2's also tested for a magnet, and the other methods have spin only where it found one. In a bond or a structure the slab's atoms are marked (s) and the layer's (l), and z is from the slab's highest atom under the layer alone. Atoms count as bonded within 1.22 times the sum of their covalent radii plus 0.1 Å, and hollows of different stacking aren't told apart. Wavenumbers are with the slab held still, so by the reduced mass the stretch of a bond to one of its atoms is too low, by up to about half where that atom is much the lighter. The layer is held still too, so the stretch of a heavy atom's bond to one of its light atoms can be several times too low. The layer's copies are spectators, and whatever the equation names is added to them. Every structure has that same count, which stay whole on the slab but are arranged anew, and its energy is taken against the layer alone, as its own search arranged it, which needn't be the lowest way. What is added can squeeze the spectators into the rest of a small cell, which can cost more than on a wide face at this coverage. Only a metal atom that is added, bare or in a complex, may bond to spectators, and not if one of its ligands is their like. Any other bond to one counts as another species, and so as another step. Whether such a layer would form, or last at a process's temperature, isn't tested here. Each reactant and product is at its lowest found, in a cell of its own with the whole layer.", "the_layer_alone_in_rev-vdW-DF2": {"copies_by_their_bonds": {"N to 1 Ru (×2)": 3, "N to 1 Ru; N to 2 Ru": 2}}, "search": "The learned potential PET-MAD began 18 scans and 40 guesses with the bonds half made, tried tops in 64 further arrangements of the spectators, and refined the lowest. DFT tried 3 of its lowest paths, and a lower one may exist. Moves between sites, of the spectators too, are taken to be faster than the step.", "known_errors": ["Against 15 barriers of small molecules on Ru, Rh, Ir and NiAl, derived from measurements (three are those of functionals that match molecular beams, one of them RPBE), the mean absolute error was 0.41 eV (46% of the mean size) in rev-vdW-DF2, 0.50 (55%) in r²SCAN+rVV10, 0.35 (39%) in optB88-vdW and 0.16 (18%) in RPBE. On average rev-vdW-DF2 put the 7 from the gas 0.56 eV (77%) too low, the 5 splittings on the surface 0.29 eV (31%) too low and the 3 recombinations 0.28 eV (22%) too high. In rev-vdW-DF2, 29 differences between them of over 0.2 eV (0.87 on average) were 58% off, and 86% had the right sign. So rev-vdW-DF2 missed our pass mark (0.2 eV and 25%, with differences under 50% off and 85% right in sign). RPBE met it. Trends between faces are barely tested. No measured case had a halogen, a precursor or a large ligand, or was on Mo or a silicide.", "That check is of clean faces. Among spectators only two values were checked, water's binding among O on Ru and CO's barrier to burning among O on Rh (with 0.44 of a layer, against the measured 0.5), and the mean absolute error was 0.18 eV (20% of the mean size) in rev-vdW-DF2, 0.33 (37%) in r²SCAN+rVV10, 0.18 (21%) in optB88-vdW and 0.27 (30%) in RPBE. These are too few for a pass.", "A lower arrangement may exist. A fragment that is no step's reactant has seldom had such a start.", "Of 161 random states and tops on covered faces, a search twice as long from another seed found one lower by over 0.1 eV for 29 (18%), by 1.12 eV at most, and only a higher one for 25. It found one for 1 of the 2 that had none.", "In 14 random cases with no spin in the narrower cells, VASP's r²SCAN+rVV10 gave the saddles' heights over their two ends within 0.008 eV of this program's on average (1.0% of their mean size), and 0.04 eV at worst."], "outcome": "The top is a saddle that was converged on DFT's forces, with a negative curvature along its mode. DFT relaxations from its two sides gave the structures before and after it. Those could stop at 0.05 eV/Å, so either may be a shelf and no true minimum.", "top_above_the_reactants_eV": {"covered": {"rev-vdW-DF2": 0.56, "r²SCAN+rVV10": 0.55, "optB88-vdW": 0.67, "RPBE": 0.77, "range": "0.22 eV, 35% of their mean size (0.12 eV without RPBE)"}, "clean": {"rev-vdW-DF2": 0.55, "r²SCAN+rVV10": 0.54, "optB88-vdW": 0.66, "RPBE": 0.7}}, "top_above_the_free_molecule_eV": {"covered": {"rev-vdW-DF2": 0.21, "r²SCAN+rVV10": -0.06, "optB88-vdW": 0.24, "RPBE": 2.43, "range": "2.49 eV, 339% of their mean size (0.30 eV without RPBE)", "signs": "differ"}, "clean": {"rev-vdW-DF2": -1.26, "r²SCAN+rVV10": -1.52, "optB88-vdW": -1.15, "RPBE": 0.21}}, "rise_of_the_top_from_the_clean_face_eV": {"rev-vdW-DF2": 1.47, "r²SCAN+rVV10": 1.46, "optB88-vdW": 1.39, "RPBE": 2.22, "range": "0.83 eV, 51% of their mean size (0.08 eV without RPBE)", "signs": "agree"}, "rates": {"about": "By transition-state theory, at kT/h over the highest in free energy of the top and the two sides, with no tunnelling, diffusion or count of equivalent paths. Where two fragments meet, a constant is per site, and is to be multiplied by both coverages. The adsorbate's atoms vibrate harmonically on a rigid slab, with imaginary modes and those under 50 cm⁻¹ raised to that, which understates the entropy of what is loosely bound. They leave out the layer's own vibrations and the entropy of its arrangements. The products apart have no energy here, so no rise to them is counted.", "°C": [200, 300, 400], "forward": {"rev-vdW-DF2_zero_point_change_to_the_top_eV": -0.15, "rev-vdW-DF2_prefactor_over_the_top_at_300_°C_per_s": "2.1e+12", "log10_rate_constant_per_s": {"rev-vdW-DF2": [8.0, 8.8, 9.3], "r²SCAN+rVV10": [8.0, 8.8, 9.4], "optB88-vdW": [6.8, 7.8, 8.5], "RPBE": [5.7, 6.9, 7.7], "range": [2.3, 1.9, 1.7], "range_without_RPBE": [1.2, 1.0, 0.9]}}, "from_the_gas": {"about": "Of an ideal gas that is trapped at every collision, and then either leaves or takes this step, on 15 sites a nm². It assumes a free way to where the path begins, which may be a ready hole in the layer, so the real chance may be orders of magnitude lower.", "collisions_per_site_and_s_at_10_Pa": [10000.0, 9500.0, 8700.0], "log10_chance_per_collision_if_the_way_in_is_free": {"rev-vdW-DF2": [-6.5, -6.2, -5.9], "r²SCAN+rVV10": [-3.6, -3.8, -3.9], "optB88-vdW": [-6.8, -6.5, -6.2], "RPBE": [-30.2, -25.7, -22.6], "range": [26.6, 21.9, 18.7], "range_without_RPBE": [3.2, 2.7, 2.3]}}}, "in_rev-vdW-DF2": {"apart": {"(CH3)2NNH2*": "N to 1 Ru", "H*": "H to 3 Ru"}, "along_the_path": {"before": {"eV_against_the_top_on_the_structures_mesh": -0.54, "parting_C1–H2_Å": 1.1, "bonded": "N to 1 Ru"}, "top": {"eV_against_the_top_on_the_structures_mesh": 0.0, "parting_C1–H2_Å": 1.44, "bonded": "C to 1 Ru; H to 1 Ru; N to 1 Ru"}, "after": {"eV_against_the_top_on_the_structures_mesh": -0.68, "parting_C1–H2_Å": 2.41, "bonded": "C to 1 Ru; H to 3 Ru; N to 1 Ru"}}, "at_the_top": {"bonds_to_the_slab_Å": {"C1–Ru(s)": [2.31], "H2–Ru(s)": [1.72], "N10–Ru(s)": [2.19]}, "own_bonds_Å": {"C1–N5": 1.46, "N5–C6": 1.46, "N5–N10": 1.44}, "bader_charge_e": -0.12, "bader_charges_e": {"C1": 0.15, "N5": -0.64, "C6": 0.32, "N10": -0.68}, "work_function_eV": {"the_layer_alone": 2.63, "with_it": 2.36}, "wavenumbers_cm-1": "957i 100 124 147 192 228 252 282 340 431 520 553 604 767 798 962 1033 1043 1079 1115 1163 1219 1271 1377 1395 1425 1437 1530 1685 2839 2943 2955 2986 3002 3134 3341", "to_the_nearest_spectators_Å": ["H4–H(l) 1.90", "H3–H(l) 2.15", "H11–C(l) 2.33"], "structure_Å": "C1 0.00 0.00 2.28; H2 0.80 -0.67 1.28; H3 0.03 -0.90 2.92; H4 -1.03 0.38 2.29; N5 0.95 0.95 2.85; C6 0.68 1.20 4.27; H7 1.44 1.89 4.68; H8 0.74 0.25 4.81; H9 -0.33 1.65 4.44; N10 0.90 2.20 2.13; H11 1.68 2.78 2.45; H12 0.01 2.70 2.31; Ru(s) -0.21 -0.12 -0.01; Ru(s) 1.11 2.23 -0.05; H(l) -2.51 0.84 3.40; H(l) -0.37 -2.91 2.28; C(l) 3.89 3.48 2.64"}}, "notes": ["Some of the clean face's values are from a cell of another width.", "In RPBE the reactant lies above the free molecule at this structure, so barriers and rates from that state mean little there."], "doubts": ["The barrier to getting through the layer from the gas has no estimate here, and may be what limits this step."], "run_times": ["a search for a fragment's layers with the learned potential PET-MAD (220 atoms): 5,787 s on 16 vCPUs (AMD EPYC).", "anneals by molecular dynamics, and relaxations with a learned potential, and not DFT (175 atoms): 136 s on one shared H100.", "relaxations with a learned potential, and not DFT (175 atoms): 3 s on one shared H100.", "rev-vdW-DF2 relaxation of a slab in our DFT code, 4 runs (175 atoms): 212 to 501 s each on 16 vCPUs (AMD EPYC).", "rev-vdW-DF2 single point on a slab in our DFT code, with a search for lower electronic states, 3 runs (175 to 187 atoms): 58 to 2,165 s each on 16 vCPUs (AMD EPYC, Intel Xeon).", "a search for a fragment's poses with the learned potential PET-MAD (112 atoms): 613 s on 16 vCPUs (AMD EPYC).", "a search for a step's saddles with the learned potential PET-MAD, 2 runs (112 to 187 atoms): 1,341 to 2,260 s each on 16 vCPUs (AMD EPYC, Intel Xeon).", "a search for a fragment's poses among spectators with the learned potential PET-MAD (187 atoms): 1,069 s on 16 vCPUs (AMD EPYC).", "rev-vdW-DF2 search for a saddle and its ends in our DFT code, with the learned potential PET-MAD choosing the steps (187 atoms): 5,892 s on 16 vCPUs (Intel Xeon).", "r²SCAN+rVV10 single point on a slab in our DFT code, with a search for lower electronic states, 2 runs (175 to 187 atoms): 311 to 430 s each on 16 vCPUs (AMD EPYC).", "optB88-vdW single point on a slab in our DFT code, with a search for lower electronic states, 2 runs (175 to 187 atoms): 117 to 188 s each on 16 vCPUs (AMD EPYC, Intel Xeon).", "RPBE single point on a slab in our DFT code, with a search for lower electronic states, 2 runs (175 to 187 atoms): 86 to 141 s each on 16 vCPUs (AMD EPYC, Intel Xeon).", "rev-vdW-DF2 force constants of an adsorbate by finite differences in our DFT code, 2 runs (187 atoms): 1,289 to 1,864 s each on 16 vCPUs (AMD EPYC, Intel Xeon)."]}